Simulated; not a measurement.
{"formula": "NaNiO2", "space_group": "C2/m", "property": "the elastic constants, and the bulk, shear and Young's moduli", "method": {"name": "small strains, starting from the crystal as relaxed in vdW-DF3-opt2", "program": "VASP 6.6.1", "run_in": "vdW-DF3-opt2", "as_run": ["VASP strained the relaxed crystal, in vdW-DF3-opt2."], "by_quantity": ["bulk modulus: vdW-DF3-opt2, Hill's mean"], "in_general": "The cell is strained slightly along each independent direction, its atoms are relaxed, and the elastic constants are read from the stresses, in the ground state's own method and magnetic order. The moduli are Hill's means for a dense polycrystal at 0 K. They say how a perfect crystal gives at first, and nothing of when it yields or breaks. Our DFT code, VASP or ABINIT gives the forces and stresses, and our own scripts fit the constants to them. Outside our DFT code they also relax the atoms, and they correct VASP's stress for its cutoff.", "caveats": ["The ground state's runs didn't search the filling of the open d or f shell, so a state of lower energy, perhaps with a gap, may have been missed."]}, "notes": ["VASP strained the relaxed crystal, in vdW-DF3-opt2."], "values": {"bulk_modulus_in_GPa": 121, "shear_modulus_in_GPa": 69, "Young's_modulus_in_GPa": 175}, "structure": {"cell": {"a": 5.399, "b": 2.843, "c": 5.536, "beta": 111.11}, "sites": [["Na", "2a", 0, 0, 0], ["Ni", "2d", 0, 0.5, 0.5], ["O", "4i", 0.2131, 0, 0.6962]], "relaxed_in": "vdW-DF3-opt2", "starting_structure": "a measured one from the Crystallography Open Database"}, "notes_on_the_results": {"notes": ["Elastic constants in GPa (atoms relaxed under strains of about 2%, x along a and y in the plane of a and b): C₁₁ = 175, C₁₂ = 96.3, C₁₃ = 63.0, C₂₂ = 300, C₂₃ = 75.2, C₃₃ = 197, C₄₄ = 69.1, C₅₅ = 64.8, C₆₆ = 80.7, C₁₅ = 11.5, C₂₅ = 13.6, C₃₅ = 11.8, C₄₆ = 22.7.", "A polycrystal, by Hill's mean: bulk modulus 121 GPa, shear modulus 69.4 GPa, Young's modulus 175 GPa, Poisson's ratio 0.26."]}, "run_times": {"this_calculation": ["The learned potential PET-OMat, finite-difference Hessian to precondition DFT's relaxation, 9 runs (4 atoms): 7 to 8 s each on 4 vCPUs (AMD EPYC), summing to 66 s.", "VASP, vdW-DF3-opt2 relaxation in a fixed cell for the elastic constants, 9 runs (4 atoms, 26×26×26 k-mesh, spin-polarised): from 1.9 h (2 steps) to 5.6 h (3 steps) on 16 vCPUs, summing to 32 h.", "Together these used 508 vCPU-hours."]}}